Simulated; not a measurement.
{"title": "an adsorbed AlF taking F from the terrace, and leaving as AlF₂, on RuAl(110) with 9 F on the cell's terrace", "sort": "a metal adatom's uptake of a ligand, and its desorption", "process": "chemical etching, by neutral molecules or atoms in a vacuum, with no ions, light or solvent", "equation": "*AlF + *F → AlF₂(g)", "notation": "A star marks an atom or group that is bound to the metal, and (g) one molecule in the gas. The adatom is written with every ligand that touches it, whether or not that also touches the terrace.", "surface": "RuAl(110), with one Al adatom as *AlF, and 9 further F on the terrace in each cell (9.0 per nm²). A learned potential relaxed 240 arrangements, and DFT 3 of the lowest that have just those ligands on the adatom, a further F near it and a whole terrace. The lowest that kept those ligands and the terrace in DFT is used, and another form may be lower.", "series": [{"series": "A metal's adatom takes a ligand from the terrace and desorbs (the element that it takes: F; the atoms of that element that it already has: 1; its other ligands, which are O atoms: 0; the atoms of that element on the cell's terrace: 9)", "what_changes": "the metal and its face", "here": "Al on RuAl(110)"}, {"series": "A metal's adatom takes a ligand from the terrace and desorbs (the metal and its face: Al on RuAl(110); the element that it takes: F; its other ligands, which are O atoms: 0; the atoms of that element on the cell's terrace: 9)", "what_changes": "the atoms of that element that it already has", "here": 1}, {"series": "A metal's adatom takes a ligand from the terrace and desorbs (the metal and its face: Al on RuAl(110); the element that it takes: F; the atoms of that element that it already has: 1; its other ligands, which are O atoms: 0)", "what_changes": "the atoms of that element on the cell's terrace", "here": 9}], "method": {"slab": "The slab was cut from the bulk crystal, with 4 atomic layers. The lowest 2 are held at the bulk's places. For this record DFT relaxed all but the 32 held atoms of the slab's 75 (Al₃₃Ru₃₂F₁₀), in a periodic cell of 11.91 by 10.31 Å at 125° (1.00 nm²) that is 22.5 Å high.", "dft": "Plane-wave PAW DFT, with a cutoff of 570 eV (around which the plane waves fade out), a 3×3 mesh of k-points centred on Γ, Gaussian smearing of 0.2 eV and a dipole correction. Each gas is one molecule in a box, at the same cutoff. Structures were converged on r²SCAN+rVV10's own forces, to 0.03 eV/Å unless a doubt says otherwise, by our optimiser, in which a learned potential only chooses the next point. Each energy is then a single point with a search for lower electronic states, magnetic ones included. The values in rev-vdW-DF2 and RPBE are such single points on r²SCAN+rVV10's structures, and not those methods' own minima or saddles. RPBE has no dispersion term, so can put a state that dispersion binds, as it does a large adsorbed molecule, far too high.", "search": "Paths were searched with the potential PET-MAD (PET-MAD-S 1.6, learned from r²SCAN without spin), with D3(BJ) added. From 8 choices of reacting atoms it relaxed 397 poses with the bonds half made, tried to climb from 19 of them to saddles, and drove the bonds from 40 other starts, and found 51 paths, repeats included. The choices were of these sorts: with F pulled along the terrace; with F pulled off the terrace. 4 of the lowest paths were then tried in DFT. The record gives the lowest, preferring those without side reactions. Each saddle has a negative curvature in DFT, and was followed down on both sides. A lower path, or another reaction altogether, may exist. Beside those counts, a second search from 55 new starts, with another learned potential, offered DFT no further path. Lastly, a learned potential tried 104 hops, turns and uptakes, in search of a lower route, with any minima that the terrace's symmetry or an exchange of like atoms relates taken as one. That gave none that DFT confirmed as clearly lower.", "zero_point_terms": "They are harmonic, from the vibrations of 9 atoms at and around the reacting bonds, with all the others held.", "warnings": "The optimiser's points go through the program's interface for dynamics, which can warn of a trajectory's energy whenever the search jumps to an unrelated structure. A real change of electronic state at a given structure shows against its single point, and is then listed as a doubt."}, "known_errors": ["This sort of step hasn't been checked against measurements. In a related check of 14 measured bonds of H, O, Cl and I atoms to metals, r²SCAN+rVV10 overbound by a mean 12% (28% in the four with a halogen), where RPBE erred by 5%.", "In 25 such steps whose site and path were searched again, from other seeds and harder, the barrier moved by a mean 0.09 eV (16%). It fell by 0.1 to 0.2 eV in four, and rose by 0.1 to 0.5 eV in six. ", "Energies are electronic ones, extrapolated to no smearing, with no zero-point, thermal or entropy terms and no spin–orbit coupling. They hold for this slab and coverage, and the slab's size wasn't varied for this case.", "The adatom stands for one that a step edge, an ion or earlier etching has supplied, and the cost of making it isn't included. Real metals often etch through a thicker reacted layer, or as dimers and trimers, which weren't calculated."], "doubts": ["The leaving molecule has an open shell, for which semilocal DFT without spin–orbit coupling is less sure. That bears only on the energies to the gas.", "Some of these results are doubtful; see the notes after them."], "reacting_bonds": {"mechanism_searched": "The adatom binds one more F, which may also stay bound to the terrace. The path ends at the adsorbed AlF₂, if that has a minimum, and the desorption is then given only as an energy.", "bonds_to_form": ["Al65–F69"], "bonds_free_to_break_or_stay": ["Al57–F69", "Al63–F69", "Ru52–F69"]}, "outcome": "One saddle was found on the path. The step's largest rise is from the path's end to the products apart. At the path's end the new ligand is on 1 terrace atom.", "values": [{"quantity": "barrier", "definition": "The energy of the saddle less that of the path's start.", "eV": {"r²SCAN+rVV10": 0.09, "rev-vdW-DF2": 0.06, "RPBE": 0.05}, "agreement": "The slab's 2 methods with dispersion span 0.03 eV.", "zero_point_term_to_add_eV": {"r²SCAN+rVV10": -0.01}}, {"quantity": "reverse barrier", "definition": "The energy of the saddle less that of the path's end.", "eV": {"r²SCAN+rVV10": 0.37, "rev-vdW-DF2": 0.35, "RPBE": 0.39}, "agreement": "The slab's 2 methods with dispersion span 0.02 eV, or 5% of r²SCAN+rVV10's value.", "zero_point_term_to_add_eV": {"r²SCAN+rVV10": -0.01}}, {"quantity": "largest rise", "definition": "Each method's own largest rise from one state to a later one, between the reactants and the products, among the states that it calculated. In r²SCAN+rVV10 it's from the path's end to the products apart.", "eV": {"r²SCAN+rVV10": 3.07, "rev-vdW-DF2": 2.63, "RPBE": 2.12}, "agreement": "The slab's 2 methods with dispersion span 0.44 eV, or 14% of r²SCAN+rVV10's value.", "zero_point_term_to_add_eV": {"r²SCAN+rVV10": -0.05}}, {"quantity": "reaction energy", "definition": "The energy of the products apart less that of the surface before the step. It's negative where the step releases energy. The surface after is the lowest of 6 relaxed forms.", "eV": {"r²SCAN+rVV10": 2.72, "rev-vdW-DF2": 2.37, "RPBE": 1.68}, "agreement": "The slab's 2 methods with dispersion agree on the sign, and span 0.35 eV, or 13% of r²SCAN+rVV10's value. RPBE, without dispersion, has the same sign as r²SCAN+rVV10.", "zero_point_term_to_add_eV": {"r²SCAN+rVV10": -0.04}}, {"quantity": "reaction energy before anything leaves", "definition": "The energy of the path's end less that of the surface before the step. The path's end may not be the adsorbed product's lowest form.", "eV": {"r²SCAN+rVV10": -0.35, "rev-vdW-DF2": -0.25, "RPBE": -0.44}, "agreement": "The slab's 2 methods with dispersion agree on the sign, and span 0.10 eV, or 29% of r²SCAN+rVV10's value. RPBE, without dispersion, has the same sign as r²SCAN+rVV10.", "zero_point_term_to_add_eV": {"r²SCAN+rVV10": 0.01}}, {"quantity": "desorption energy of what leaves", "definition": "The energy of the products apart less that of the path's end. It includes the surface's relaxation afterwards, and no barrier to it was searched for. The path's end may not be the adsorbed product's lowest form.", "eV": {"r²SCAN+rVV10": 3.07, "rev-vdW-DF2": 2.63, "RPBE": 2.12}, "agreement": "The slab's 2 methods with dispersion agree on the sign, and span 0.44 eV, or 14% of r²SCAN+rVV10's value. RPBE, without dispersion, has the same sign as r²SCAN+rVV10.", "zero_point_term_to_add_eV": {"r²SCAN+rVV10": -0.05}}, {"quantity": "reaction energy to the lowest adsorbed product found", "definition": "The energy of the lowest adsorbed product found, less that of the surface before the step. It came from a later check, which compared the minima that DFT had already met with any new ones that a learned potential proposed and DFT relaxed. No path to it is given. In it the adatom is on 2 terrace atoms, and has F at 1.64 Å (clear of the terrace) and F at 1.80 Å (on 1 terrace atom).", "eV": {"r²SCAN+rVV10": -0.64, "rev-vdW-DF2": -0.58, "RPBE": -0.76}, "agreement": "The slab's 2 methods with dispersion agree on the sign, and span 0.06 eV, or 9% of r²SCAN+rVV10's value. RPBE, without dispersion, has the same sign as r²SCAN+rVV10."}, {"quantity": "desorption energy from the lowest adsorbed product found", "definition": "The energy of the products apart less that of this adsorbed product. No barrier to it was searched for.", "eV": {"r²SCAN+rVV10": 3.37, "rev-vdW-DF2": 2.95, "RPBE": 2.44}, "agreement": "The slab's 2 methods with dispersion agree on the sign, and span 0.42 eV, or 12% of r²SCAN+rVV10's value. RPBE, without dispersion, has the same sign as r²SCAN+rVV10."}], "rate_constants": {"about": "log₁₀ of rates in s⁻¹ over one saddle at one site, by harmonic transition-state theory. Each takes its method's energies, and r²SCAN+rVV10's quantum vibrations of the atoms that the zero-point terms cover, with those under 50 cm⁻¹ raised to that. The spread is that of the methods with dispersion. It isn't the whole error, since tunnelling, other paths, anharmonic motion and the other atoms' entropy are left out. None is given where a barrier is too low for the theory, or from a molecule that the method binds by under 3kT. They haven't been checked against measurements, and aren't rates of growth or etching.", "tables": [{"of": "From the path's start over the saddle. The products lie above this saddle, so the whole step can be far slower.", "rates": [{"celsius": 25, "log10_per_second": {"r²SCAN+rVV10": 11.1, "rev-vdW-DF2": 11.6, "RPBE": 11.8}, "spread_in_decades": 0.5}, {"celsius": 250, "log10_per_second": {"r²SCAN+rVV10": 11.8, "rev-vdW-DF2": 12.1, "RPBE": null}, "spread_in_decades": 0.3}, {"celsius": 600, "log10_per_second": {"r²SCAN+rVV10": 12.2, "rev-vdW-DF2": 12.3, "RPBE": null}, "spread_in_decades": 0.1}]}, {"of": "Backwards from the path's end over the saddle.", "rates": [{"celsius": 25, "log10_per_second": {"r²SCAN+rVV10": 6.4, "rev-vdW-DF2": 6.8, "RPBE": 6.0}, "spread_in_decades": 0.4}, {"celsius": 250, "log10_per_second": {"r²SCAN+rVV10": 9.1, "rev-vdW-DF2": 9.3, "RPBE": 8.9}, "spread_in_decades": 0.2}, {"celsius": 600, "log10_per_second": {"r²SCAN+rVV10": 10.6, "rev-vdW-DF2": 10.7, "RPBE": 10.4}, "spread_in_decades": 0.1}]}]}, "notes": ["In the surface after the step the other adsorbed F atoms are in the lowest arrangement that was relaxed for this record, so the energies to the gas include their rearranging.", "In rev-vdW-DF2 the atoms' moments differ much from r²SCAN+rVV10's in the surface before the step, the path's start, the saddle, the path's end and the surface after the step.", "RPBE's values are less sure, since the program warned of the path's end (unconfirmed state).", "In RPBE the atoms' moments differ much from r²SCAN+rVV10's in the surface before the step, the path's start, the saddle, the path's end and the surface after the step."], "states": {"about": "All of these are r²SCAN+rVV10's, unless a key names another method. An atom's number is its place in the cell, and a bonded neighbour is any atom within about 1.3 times the sum of the covalent radii, which at a saddle can be a mere contact. Energies count from the surface before the step, with any arriving gas far away. An imaginary wavenumber is from DFT's curvature along a direction that the optimiser's model gave, so its size is a lower limit. Atoms' moments are Hirshfeld's. Where a molecule has no bound empty level, its LUMO is a state of its box. A d band's centre is taken from 10 eV below the Fermi level to 5 eV above. The dipole is the whole cell's, and is positive where its positive end is on top.", "in_order": [{"state": "the surface before the step", "is": "a minimum", "energy_eV": 0.0, "lengths_Å": {"Al65–F69": 3.44, "Al57–F69": 1.85, "Al63–F69": 1.99, "Ru52–F69": 2.28}, "bonded_neighbours_Å": {"Ru52": "F69 2.28, Al42 2.48, Al44 2.48, Al60 2.58, Al57 2.67, Al63 2.76, Al58 2.84, Ru36 2.60, Ru37 2.66, Ru50 2.83, Ru54 2.96", "Al57": "F67 1.77, F69 1.85, Ru51 2.54, Ru49 2.61, Ru54 2.62, Ru52 2.67, Ru36 2.79, Ru38 2.79, Al63 2.90, Al65 2.93, Al59 2.98", "Al63": "F73 1.76, F69 1.99, Ru49 2.53, Ru55 2.55, Ru36 2.67, Ru50 2.74, Ru52 2.76, Ru34 2.78, Al57 2.90, Al47 3.07, Al61 3.13", "Al65": "F66 1.63, Ru51 2.44, Ru49 2.51, Al64 2.87, Al57 2.93", "F69": "Al57 1.85, Al63 1.99, Ru52 2.28"}, "bader_charges_e": {"Ru52": -1.05, "Al57": 2.21, "Al63": 2.15, "Al65": 1.91, "F69": -0.89}, "moments_muB": {"cell": -1.39, "Ru52": -0.89, "Al57": 0.0, "Al63": 0.01, "Al65": 0.0, "F69": -0.01}, "work_function_eV": 6.14, "d_band_centres_from_the_fermi_level_eV": {"Ru52": -1.61}, "cell's_moment_by_method_muB": {"r²SCAN+rVV10": 1.4, "rev-vdW-DF2": 0.0, "RPBE": 0.0}, "dipole_e_Å": -0.72}, {"state": "the path's start", "is": "a minimum", "energy_eV": -0.07, "lengths_Å": {"Al65–F69": 3.12, "Al57–F69": 1.77, "Al63–F69": 2.75, "Ru52–F69": 2.23}, "bonded_neighbours_Å": {"Ru52": "F69 2.23, F72 2.33, Al44 2.48, Al63 2.54, Al60 2.55, Al42 2.56, Al57 2.62, Al58 2.67, Ru37 2.88, Ru36 2.89, Ru54 2.92", "Al57": "F69 1.77, Ru49 2.51, Ru36 2.53, Ru51 2.56, Ru38 2.58, Ru52 2.62, Ru54 2.71, Al65 2.84, Al41 2.89, Al63 2.91, Al59 2.99", "Al63": "F73 1.77, Ru34 2.48, Ru36 2.48, Ru52 2.54, Ru50 2.55, Ru55 2.70, Ru49 2.72, Al42 2.81, Al57 2.91, Al61 2.99, Al47 3.00", "Al65": "F66 1.63, Ru51 2.31, Ru49 2.75, Al57 2.84, Al64 2.90", "F69": "Al57 1.77, Ru52 2.23"}, "bader_charges_e": {"Ru52": -1.25, "Al57": 2.18, "Al63": 2.19, "Al65": 1.96, "F69": -0.83}, "moments_muB": {"cell": -1.54, "Ru52": -0.12, "Al57": 0.0, "Al63": 0.01, "Al65": 0.0, "F69": 0.0}, "work_function_eV": 6.01, "dipole_e_Å": -0.65, "other_bonds_since_the_reactants": "Al42–Al63, Ru49–F68, Ru49–F73, Ru50–F75, Ru52–F72, Ru55–F73, Al59–F67 and Al61–F71 formed, and Al48–Al61, Ru49–Ru51, Ru50–F73, Ru53–F72, Ru53–F75, Ru56–F68 and Al57–F67 parted"}, {"state": "the saddle", "is": "a saddle", "energy_eV": 0.02, "lengths_Å": {"Al65–F69": 2.46, "Al57–F69": 1.77, "Al63–F69": 2.91, "Ru52–F69": 2.55}, "angles_deg": {"Al57–F69–Al65": 77, "Al63–F69–Al65": 110, "Ru52–F69–Al65": 148}, "imaginary_wavenumber_per_cm": 181, "bonded_neighbours_Å": {"Ru52": "F72 2.30, Al44 2.49, Al63 2.53, Al60 2.56, Al42 2.57, Al57 2.58, Al58 2.70, Ru37 2.88, Ru36 2.92, Ru54 2.92", "Al57": "F69 1.77, Ru36 2.48, Ru49 2.54, Ru38 2.54, Ru51 2.57, Ru52 2.58, Ru54 2.67, Al65 2.70, Al41 2.87, Al63 2.91, Al59 2.99, Al44 3.12", "Al63": "F73 1.77, Ru34 2.48, Ru36 2.48, Ru52 2.53, Ru50 2.55, Ru55 2.70, Ru49 2.72, Al42 2.79, Al57 2.91, Al61 3.00, Al47 3.02", "Al65": "F66 1.63, Ru51 2.35, Ru49 2.73, Al57 2.70, Al64 3.06", "F69": "Al57 1.77"}, "bader_charges_e": {"Ru52": -1.33, "Al57": 2.21, "Al63": 2.19, "Al65": 2.04, "F69": -0.87}, "moments_muB": {"cell": -1.75, "Ru52": -0.2, "Al57": 0.0, "Al63": 0.01, "Al65": 0.0, "F69": 0.0}, "work_function_eV": 6.06, "dipole_e_Å": -0.68, "other_bonds_since_the_reactants": "Al42–Al63, Ru49–F68, Ru49–F73, Ru50–F75, Ru52–F72, Ru55–F73, Al59–F67 and Al61–F71 formed, and Al48–Al61, Ru49–Ru51, Ru50–F73, Ru53–F72, Ru53–F75, Ru56–F68 and Al57–F67 parted"}, {"state": "the path's end", "is": "a minimum", "energy_eV": -0.35, "lengths_Å": {"Al65–F69": 1.8, "Al57–F69": 1.9, "Al63–F69": 3.38, "Ru52–F69": 3.37}, "bonded_neighbours_Å": {"Ru52": "F72 2.36, Al44 2.49, Al63 2.53, Al42 2.53, Al60 2.57, Al57 2.60, Al58 2.73, Ru37 2.78, Ru36 2.88, Ru54 2.93, Ru50 3.08", "Al57": "F69 1.90, Ru36 2.54, Ru49 2.56, Ru52 2.60, Ru38 2.61, Ru54 2.63, Ru51 2.63, Al65 2.68, Al63 2.88, Al41 2.98, Al59 3.02, Al44 3.17", "Al63": "F73 1.77, Ru36 2.48, Ru34 2.49, Ru52 2.53, Ru50 2.54, Ru55 2.70, Ru49 2.71, Al42 2.82, Al57 2.88, Al61 3.01, Al47 3.02", "Al65": "F66 1.64, F69 1.80, Ru51 2.39, Ru49 2.85, Al57 2.68, Al64 3.12", "F69": "Al65 1.80, Al57 1.90"}, "bader_charges_e": {"Ru52": -1.51, "Al57": 2.12, "Al63": 2.19, "Al65": 2.24, "F69": -0.93}, "moments_muB": {"cell": -2.66, "Ru52": -0.64, "Al57": 0.0, "Al63": 0.0, "Al65": 0.0, "F69": 0.0}, "work_function_eV": 6.04, "dipole_e_Å": -0.67, "other_bonds_since_the_reactants": "Al42–Al63, Ru49–F68, Ru49–F73, Ru50–F75, Ru52–F72, Ru55–F73, Al59–F67 and Al61–F71 formed, and Al48–Al61, Ru49–Ru51, Ru50–F73, Ru53–F72, Ru53–F75, Ru56–F68 and Al57–F67 parted"}, {"state": "the surface after the step", "is": "a minimum", "bonded_neighbours_Å": {"Ru52": "F75 2.31, F72 2.40, Al60 2.54, Al44 2.55, Al42 2.55, Al57 2.58, Al63 2.62, Al58 2.71, Ru36 2.89, Ru37 2.92, Ru50 2.94, Ru54 2.95", "Al57": "F71 1.88, F72 1.95, Ru36 2.51, Ru51 2.55, Ru52 2.58, Ru49 2.58, Ru54 2.60, Ru38 2.61, Al63 2.86, Al59 2.95, Al41 2.95, Al44 3.10", "Al63": "F68 1.91, F72 1.94, Ru49 2.55, Ru36 2.55, Ru34 2.58, Ru55 2.58, Ru50 2.62, Ru52 2.62, Al61 2.86, Al57 2.86, Al47 2.97, Al42 3.10"}, "bader_charges_e": {"Ru52": -1.3, "Al57": 2.27, "Al63": 2.24}, "moments_muB": {"cell": -0.73, "Ru52": -0.04, "Al57": 0.0, "Al63": 0.01}, "work_function_eV": 5.36, "cell's_moment_by_method_muB": {"r²SCAN+rVV10": 0.7, "rev-vdW-DF2": 0.0, "RPBE": 0.0}, "dipole_e_Å": -0.29}, {"state": "the leaving gas", "is": "a molecule of AlF₂", "lengths_Å": {"Al65–F69": 1.64}, "bonded_neighbours_Å": {"Al65": "F69 1.64, F66 1.64", "F69": "Al65 1.64"}, "bader_charges_e": {"Al65": 1.78, "F69": -0.89}, "moments_muB": {"molecule": 1.0, "Al65": 0.87}, "homo_lumo_gap_eV": {"r²SCAN+rVV10": 2.51}}]}, "structures": {"about": "Positions in Å of the reacting groups and the atoms that hold them, with the vacuum along +z. The minima and saddles are r²SCAN+rVV10's. The slab is periodic in its plane, so two bonded atoms may be printed a cell apart.", "the path's start": "Ru49 2.93 4.10 12.35; Ru51 6.07 4.19 12.23; Ru52 3.09 8.40 12.23; Al57 4.40 6.13 12.34; Al63 1.50 6.42 12.22; Al64 4.52 2.12 12.14; Al65 4.93 4.08 14.24; F66 4.57 4.01 15.83; F69 3.71 6.91 13.77", "the saddle": "Ru49 2.92 4.11 12.31; Ru51 6.05 4.21 12.23; Ru52 3.09 8.40 12.24; Al57 4.40 6.18 12.27; Al63 1.50 6.43 12.21; Al64 4.52 2.15 12.17; Al65 4.84 4.38 14.23; F66 4.50 4.27 15.83; F69 3.87 6.62 13.89", "the path's end": "Ru49 2.92 4.11 12.29; Ru51 6.07 4.21 12.20; Ru52 3.03 8.44 12.17; Al57 4.38 6.22 12.37; Al63 1.51 6.42 12.22; Al64 4.53 2.16 12.18; Al65 4.93 4.42 14.28; F66 4.77 3.82 15.80; F69 4.18 6.06 14.26"}, "notes_on_the_results": {"doubts": ["In r²SCAN+rVV10 this slab is slightly lower with weak magnetic moments, which may be an artefact of the functional.", "The program warned of the electronic state or energy of the surface after the step (unconfirmed state)."]}, "run_times": ["search for an adatom's site with the learned potential PET-MAD and D3(BJ), 2 runs (75 atoms): 570 to 848 s each on 16 vCPUs (AMD EPYC, Intel Xeon).", "r²SCAN+rVV10 relaxation, with the learned potential PET-MAD choosing the steps, 17 runs (72 to 75 atoms): 249 to 4,268 s each on 16 vCPUs (AMD EPYC, AMD EPYC 9755, Intel Xeon, Intel Xeon 6975P-C).", "r²SCAN+rVV10 single point, with a search for lower electronic states, 20 runs (72 to 75 atoms): 600 to 2,441 s each on 16 vCPUs (AMD EPYC, AMD EPYC 9755, Intel Xeon, Intel Xeon 6975P-C).", "r²SCAN+rVV10 relaxations of a molecule in the DFT code, from several shapes and spins (3 atoms): 200 s on 8 vCPUs (AMD EPYC).", "starts for a second search with the learned potential PET-MAD and D3(BJ), 2 runs (75 atoms): 174 to 278 s each on 8 vCPUs (AMD EPYC, Intel Xeon).", "searches for saddles and their ends with a learned potential, and not DFT, 7 runs (75 atoms): 3 to 74 s each on one shared H100.", "single points on a second search's paths with the learned potential PET-MAD and D3(BJ), 2 runs (75 atoms): 79 to 80 s each on 4 vCPUs (AMD EPYC, Intel Xeon).", "search for the step's paths with the learned potential PET-MAD and D3(BJ), 2 runs (75 atoms): 357 to 1,100 s each on 16 vCPUs (AMD EPYC, Intel Xeon).", "r²SCAN+rVV10 search for saddles and their ends in the DFT code, with the learned potential PET-MAD choosing the steps (75 atoms): 6,907 s on 16 vCPUs (AMD EPYC).", "relaxations with the learned potential PET-MAD and D3(BJ) (72 atoms): 667 s on 8 vCPUs (AMD EPYC).", "r²SCAN+rVV10 relaxation of a molecule in the DFT code, with the learned potential PET-MAD choosing the steps, 2 runs (3 atoms): 40 to 180 s each on 8 vCPUs (AMD EPYC, Intel Xeon).", "r²SCAN+rVV10 single point of a molecule in the DFT code, with a search for lower electronic states, 2 runs (3 atoms): 33 to 93 s each on 8 vCPUs (AMD EPYC, Intel Xeon).", "rev-vdW-DF2 single point of a molecule in the DFT code, with a search for lower electronic states (3 atoms): 59 s on 8 vCPUs (Intel Xeon).", "RPBE single point of a molecule in the DFT code, with a search for lower electronic states (3 atoms): 21 s on 8 vCPUs (Intel Xeon).", "rev-vdW-DF2 single point, with a search for lower electronic states, 2 runs (75 atoms): 307 to 467 s each on 16 vCPUs (AMD EPYC 9755, Intel Xeon).", "RPBE single point, with a search for lower electronic states, 2 runs (75 atoms): 254 to 474 s each on 16 vCPUs (AMD EPYC, Intel Xeon 6975P-C).", "rev-vdW-DF2 single points on 4 structures in the DFT code, with a search for lower electronic states (75 atoms): 991 s on 16 vCPUs (AMD EPYC).", "RPBE single points on 4 structures in the DFT code, with a search for lower electronic states (75 atoms): 3,552 s on 16 vCPUs (AMD EPYC 9755).", "r²SCAN+rVV10 force constants by finite differences in the DFT code, 5 runs (72 to 75 atoms): 2,909 to 5,233 s each on 16 vCPUs (AMD EPYC, AMD EPYC 9755, Intel Xeon, Intel Xeon 6975P-C).", "r²SCAN+rVV10 force constants by finite differences in the DFT code (3 atoms): 181 s on 8 vCPUs (Intel Xeon).", "relaxations with a learned potential, and not DFT (75 atoms): 1 s on one shared H100.", "r²SCAN+rVV10 rough relaxation of a proposed saddle across its mode in the DFT code, with the learned potential PET-MAD choosing the steps, 3 runs (75 atoms): 1,031 to 1,429 s each on 16 vCPUs (AMD EPYC 9755)."]}